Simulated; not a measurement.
{"step": "MoO(acac)2(OH)* → MoO2(acac)2* + H*", "abbreviations": {"acac": "acetylacetonate, C5H7O2"}, "face": "Mo(110)", "about": "Part of a network of reactions for the thermal atomic layer deposition of Mo on itself. The slab was cut from the crystal at rev-vdW-DF2's lattice (a = 3.149 Å), and is 6.7 Å thick, with its lowest 50% of atoms held. In rev-vdW-DF2's tests of this slab with Cl, CO and an adatom, a finer k-mesh than the energies' moved an energy of adsorption by up to 0.03 eV (1.5%), a wider cell (where the site was the same) by 0.02 eV (0.8%), and more held layers by 0.02 eV (0.9%), where the percentages are of those energies' mean size. ", "method": "Plane-wave PAW DFT in our DFT code. rev-vdW-DF2 made the structures and vibrations, from starts that learned potentials proposed, and r²SCAN+rVV10, optB88-vdW and RPBE are single points on those structures. optB88-vdW is close kin to rev-vdW-DF2, so their agreement shows little, and RPBE has no dispersion, so it binds large fragments too weakly. A star marks what is adsorbed. Each fragment is alone in its cell on a clean face, where a film that grows is crowded and rough. Energies are electronic, with no zero-point energy unless they say so. The slab is Mo100, with its lowest 50 atoms held, in a cell of 1.75 nm² by 27.5 Å, with a dipole correction. Its k-mesh is 2×2 shifted for structures and 3×3 for energies, which are extrapolated from a Gaussian smearing of 0.2 eV. Each energy had a search for lower electronic states. rev-vdW-DF2's also tested for a magnet, and the other methods have spin only where it found one. Wavenumbers are with the slab held still, so by the reduced mass the stretch of a bond to one of its atoms is too low, by up to about half where that atom is much the lighter. Reactants and products are each at their lowest found, and apart, from runs that aren't among those timed here. For a metal complex that any cycle doses, a whole silane, H2, O2, O3 and N2O, that is only among the forms in which it lands from the gas. Atoms count as bonded within 1.22 times the sum of their covalent radii plus 0.1 Å, and hollows of different stacking aren't told apart.", "search": "The learned potential PET-MAD began 18 scans and 40 guesses with the bonds half made, and refined the lowest, which it also tried at 24 other places. Another learned potential climbed from 32 copies of the lowest tops. DFT tried 2 of the lowest paths, and a lower one may exist. Moves between sites and conformers are taken to be faster than the step. One calculator jumped between all these structures, which is the likely cause of any warning on its trajectory's energy.", "known_errors": ["Against 15 barriers of small molecules on Ru, Rh, Ir and NiAl, derived from measurements (three are those of functionals that match molecular beams, one of them RPBE), the mean absolute error was 0.41 eV (46% of the mean size) in rev-vdW-DF2, 0.50 (55%) in r²SCAN+rVV10, 0.35 (39%) in optB88-vdW and 0.16 (18%) in RPBE. On average rev-vdW-DF2 put the 7 from the gas 0.56 eV (77%) too low, the 5 splittings on the surface 0.29 eV (31%) too low and the 3 recombinations 0.28 eV (22%) too high. In rev-vdW-DF2, 29 differences between them of over 0.2 eV (0.87 on average) were 58% off, and 86% had the right sign. So rev-vdW-DF2 missed our pass mark (0.2 eV and 25%, with differences under 50% off and 85% right in sign). RPBE met it. Trends between faces are barely tested. No measured case had a halogen, a precursor or a large ligand, or was on Mo or a silicide.", "In all 26 whole reactions that were checked against tabulated enthalpies (of metal halides, carbonyls and RuO₄), all four methods put the way from the gaseous precursor to the film too far uphill, by a mean 1.6 to 1.9 eV a molecule (47% to 57% of the mean size). Their spread doesn't show this error, and how it's shared among the steps is unknown.", "A random 162 steps were searched again on PET-MAD alone, about three times as hard and from another seed. In rev-vdW-DF2 its top was over 0.1 eV lower (about 14% of a typical barrier) in 24, and that much higher in 11. Only 10 of the lower ones were converged saddles that lead to the products, and those were at most 0.5 eV lower.", "As a test of the program alone, VASP made r²SCAN+rVV10 single points on the same structures for 1099 steps of smaller fragments without spin. Its barriers differed from our DFT code's by a mean 0.004 eV (0.6% of their mean size), and by at most 0.03."], "outcome": "The top is a saddle that was converged on DFT's forces, with a negative curvature along its mode. DFT relaxations from its two sides gave the structures before and after it. Those could stop at 0.05 eV/Å, so either may be a shelf and no true minimum.", "top_above_the_reactants_eV": {"rev-vdW-DF2": 1.25, "r²SCAN+rVV10": 1.29, "optB88-vdW": 1.16, "RPBE": 1.16, "range": "0.13 eV, 11% of their mean size (0.13 eV without RPBE)"}, "reaction_energy_eV": {"rev-vdW-DF2": -0.15, "r²SCAN+rVV10": -0.09, "optB88-vdW": -0.44, "RPBE": -1.15, "range": "1.06 eV, 232% of their mean size (0.35 eV without RPBE)", "signs": "agree"}, "rates": {"about": "By transition-state theory, at kT/h over the highest in free energy of the top and the two sides, with no tunnelling, diffusion or count of equivalent paths. Where two fragments meet, a constant is per site, and is to be multiplied by both coverages. The adsorbate's atoms vibrate harmonically on a rigid slab, with imaginary modes and those under 50 cm⁻¹ raised to that, which understates the entropy of what is loosely bound.", "°C": [200, 300, 400], "forward": {"rev-vdW-DF2_zero_point_change_to_the_top_eV": -0.13, "rev-vdW-DF2_prefactor_over_the_top_at_300_°C_per_s": "1.5e+13", "log10_rate_constant_per_s": {"rev-vdW-DF2": [1.2, 3.3, 4.8], "r²SCAN+rVV10": [0.7, 3.0, 4.5], "optB88-vdW": [2.1, 4.1, 5.5], "RPBE": [2.2, 4.1, 5.5], "range": [1.5, 1.1, 1.0], "range_without_RPBE": [1.4, 1.1, 1.0]}}, "backward": {"rev-vdW-DF2_zero_point_change_to_the_top_eV": -0.17, "rev-vdW-DF2_prefactor_over_the_top_at_300_°C_per_s": "1.3e+11", "log10_rate_constant_per_s": {"rev-vdW-DF2": [-2.1, 0.3, 1.9], "r²SCAN+rVV10": [-1.9, 0.4, 2.1], "optB88-vdW": [-4.2, -1.5, 0.4], "RPBE": [-11.8, -7.7, -4.9], "range": [9.9, 8.1, 7.0], "range_without_RPBE": [2.3, 1.9, 1.7]}}}, "in_rev-vdW-DF2": {"apart": {"MoO(acac)2(OH)*": "Mo to 4 Mo; C to 1 Mo (×4); H to 1 Mo (×4); C to 3 Mo (×2); O to 1 Mo (×4); C to 2 Mo (×2); O to 3 Mo", "MoO2(acac)2*": "Mo to 4 Mo; C to 1 Mo (×2); C to 3 Mo; H to 1 Mo; O to 1 Mo; O to 3 Mo (×2)", "H*": "H to 3 Mo"}, "along_the_path": {"before": {"eV_against_the_top_on_the_structures_mesh": -0.27, "parting_O30–H31_Å": 1.0, "bonded": "Mo to 3 Mo; C to 1 Mo (×4); H to 1 Mo (×2); C to 2 Mo (×3); O to 1 Mo (×3); O to 2 Mo (×2)"}, "top": {"eV_against_the_top_on_the_structures_mesh": 0.0, "parting_O30–H31_Å": 1.26, "bonded": "Mo to 3 Mo; C to 1 Mo (×4); H to 1 Mo (×3); C to 2 Mo (×3); O to 1 Mo (×2); O to 2 Mo (×3)"}, "after": {"eV_against_the_top_on_the_structures_mesh": -1.64, "parting_O30–H31_Å": 2.84, "bonded": "Mo to 3 Mo; C to 1 Mo (×4); H to 1 Mo (×2); C to 2 Mo (×3); O to 1 Mo (×2); O to 2 Mo (×2); O to 3 Mo; H to 3 Mo"}}, "at_the_top": {"bonds_to_the_slab_Å": {"Mo1–Mo(s)": [3.05, 3.18, 3.31], "C2–Mo(s)": [2.63], "H5–Mo(s)": [2.13], "C6–Mo(s)": [2.45, 2.49], "O7–Mo(s)": [2.21], "C8–Mo(s)": [2.23], "C10–Mo(s)": [2.45, 2.63], "H13–Mo(s)": [2.17], "O15–Mo(s)": [2.13], "C20–Mo(s)": [2.25], "O21–Mo(s)": [2.21, 2.27], "C22–Mo(s)": [2.41, 2.54], "C24–Mo(s)": [2.22], "O29–Mo(s)": [2.11, 2.16], "O30–Mo(s)": [2.21, 2.43], "H31–Mo(s)": [2.05]}, "own_bonds_Å": {"C2–H5": 1.14, "C2–C6": 1.51, "Mo1–O7": 1.99, "C6–O7": 1.43, "C6–C8": 1.45, "C8–C10": 1.43, "C10–C11": 1.51, "Mo1–O15": 2.06, "C10–O15": 1.42, "C16–C20": 1.51, "Mo1–O21": 2.15, "C20–O21": 1.46, "C20–C22": 1.48, "C22–C24": 1.47, "C24–C25": 1.51, "C24–O29": 1.41, "Mo1–O30": 2.01, "Mo1–O32": 1.69}, "bader_charge_e": -3.15, "bader_charges_e": {"Mo1": 2.15, "C2": -0.03, "C6": 0.19, "O7": -1.08, "C8": -0.17, "C10": 0.25, "C11": -0.02, "O15": -1.08, "C16": 0.02, "C20": 0.18, "O21": -1.08, "C22": -0.24, "C24": 0.3, "C25": 0.04, "O29": -1.08, "O30": -1.05, "O32": -0.8}, "work_function_eV": {"clean": 4.84, "with_it": 4.22}, "d_band_centre_of_the_bonded_atoms_when_clean_eV": -0.2, "moment_of_the_cell_μB": 0.42, "largest_move_of_a_slab_atom_Å": 0.16, "wavenumbers_cm-1": "1321i 72 84 111 113 120 126 146 154 163 181 187 196 207 227 232 233 242 254 261 262 274 283 284 297 319 344 354 367 375 391 402 419 450 453 464 481 514 527 543 548 622 624 688 717 759 763 773 799 836 892 922 956 962 970 996 1000 1008 1014 1025 1032 1101 1103 1152 1184 1200 1213 1270 1322 1326 1338 1346 1352 1366 1367 1393 1403 1417 1426 1436 1477 1480 2463 2521 2892 2912 2940 2944 2947 2994 3017 3022 3028 3033 3036 3055", "structure_Å": "Mo1 0.00 0.00 2.72; C2 -1.95 3.73 2.68; H3 -2.41 3.13 3.49; H4 -1.60 4.70 3.06; H5 -2.85 3.96 2.01; C6 -0.83 2.94 2.05; O7 -1.11 1.54 2.14; C8 0.51 3.37 2.38; H9 0.63 4.29 2.97; C10 1.68 2.58 2.13; C11 2.98 3.06 2.73; H12 2.91 4.10 3.05; H13 3.89 2.94 2.06; H14 3.25 2.42 3.58; O15 1.61 1.16 2.14; C16 -0.02 -3.38 3.25; H17 -0.11 -4.47 3.35; H18 -1.03 -2.98 3.09; H19 0.37 -2.98 4.20; C20 0.91 -3.07 2.10; O21 1.08 -1.64 1.86; C22 2.19 -3.81 2.12; H23 2.12 -4.73 2.71; C24 3.57 -3.31 2.08; C25 4.53 -3.74 3.16; H26 4.34 -3.18 4.09; H27 4.43 -4.82 3.37; H28 5.57 -3.55 2.85; O29 3.78 -1.98 1.66; O30 -1.51 -1.00 1.85; H31 -2.40 -0.22 1.42; O32 0.05 -0.18 4.40; Mo(s) -0.26 -1.55 0.11; Mo(s) -1.20 1.08 -0.02; Mo(s) 1.61 1.02 0.02; Mo(s) -2.08 3.62 0.05; Mo(s) 0.65 3.60 0.16; Mo(s) 3.40 3.57 0.04; Mo(s) 0.67 -4.10 0.11; Mo(s) 2.48 -1.47 0.07; Mo(s) 3.39 -4.26 0.08; Mo(s) 5.20 -1.62 0.07; Mo(s) -3.00 -1.59 0.02"}}, "notes": ["Whatever has over nine atoms other than H is in a wider cell than the rest. Each energy is taken against its own cell's clean slab."], "doubts": ["Some of these results are doubtful; see the notes after them."], "notes_on_the_results": {"doubts": ["The top had the program's warning on its electronic state: unconfirmed state.", "The minimum just after the top lies 0.24 eV below the products apart, so the way back from there is that much higher."]}, "run_times": ["a search for a fragment's poses with the learned potential PET-MAD (132 atoms): 2,301 s on 16 vCPUs (Intel Xeon).", "a search for a step's saddles with the learned potential PET-MAD (132 atoms): 2,373 s on 16 vCPUs (AMD EPYC).", "a run of our DFT code that needed more memory (132 atoms): 10,424 s on 16 vCPUs (AMD EPYC).", "rev-vdW-DF2 search for a saddle and its ends in our DFT code, with the learned potential PET-MAD choosing the steps (132 atoms): 22,092 s on 32 vCPUs (Intel Xeon).", "rev-vdW-DF2 relaxation of a slab in our DFT code (100 atoms): 112 s on 16 vCPUs (AMD EPYC).", "rev-vdW-DF2 single point on a slab in our DFT code, with a search for lower electronic states, 2 runs (100 atoms): 46 to 698 s each on 16 vCPUs (AMD EPYC).", "r²SCAN+rVV10 single point on a slab in our DFT code, with a search for lower electronic states (100 atoms): 342 s on 16 vCPUs (AMD EPYC).", "optB88-vdW single point on a slab in our DFT code, with a search for lower electronic states (100 atoms): 82 s on 16 vCPUs (AMD EPYC).", "RPBE single point on a slab in our DFT code, with a search for lower electronic states (100 atoms): 78 s on 16 vCPUs (AMD EPYC).", "searches for saddles and their ends with a learned potential, and not DFT (132 atoms): 8 s on one shared H100.", "rev-vdW-DF2 search for a saddle and its ends in our DFT code, with the learned potential PET-MAD choosing the steps (132 atoms): 4,642 s on 16 vCPUs (Intel Xeon).", "rev-vdW-DF2 single point on a slab in our DFT code, with a search for lower electronic states (132 atoms): 599 s on 32 vCPUs (AMD EPYC).", "r²SCAN+rVV10 single point on a slab in our DFT code, with a search for lower electronic states (132 atoms): 1,019 s on 32 vCPUs (Intel Xeon).", "optB88-vdW single point on a slab in our DFT code, with a search for lower electronic states (132 atoms): 772 s on 32 vCPUs (AMD EPYC).", "RPBE single point on a slab in our DFT code, with a search for lower electronic states (132 atoms): 253 s on 32 vCPUs (AMD EPYC).", "rev-vdW-DF2 force constants of an adsorbate by finite differences in our DFT code, 6 runs (132 atoms): 2,613 to 5,165 s each on 16 vCPUs (AMD EPYC, Intel Xeon)."]}